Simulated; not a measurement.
{"formula": "Nb2CSb2", "space_group": "R-3m", "property": "Mössbauer parameters", "of": {"nucleus": "121Sb"}, "method": {"name": "r²SCAN+rVV10", "program": "dft", "known_error": "In our tests its isomer shifts missed 16 measured ones by 0.5 mm/s on average, and its quadrupole couplings missed 83 measured ones of various elements, three of them Sb's, by 10% in the median."}, "notes": ["The parameters are for atoms at rest. Velocities are for the γ ray of 37.13 keV. The coupling is eQVzz, for the ground level's tabulated quadrupole moment Q of −543 mb (Stone, IAEA, INDC(NDS)-0833, 2021).", "The isomer shift is against InSb, from the density at the nucleus by a straight line that is fitted to the measured shifts of 16 sites. In our tests that line put InSb itself at +0.47 mm/s, and not at zero. How well it ranks similar crystals hasn't been tested.", "Spin–orbit coupling is left out, which can move the gradients at and beside Sb. In our tests it moved some heavy elements' by next to nothing, and Bi's in Bi₂Se₃ by over half."], "structure": {"cell": {"a": 3.248, "c": 32.542}, "sites": [["Nb", "6c", 0, 0, 0.3687], ["C", "3a", 0, 0, 0], ["Sb", "6c", 0, 0, 0.2265]], "relaxed_in": "r²SCAN+rVV10", "starting_structure": "a calculated one, made by putting other elements into a structure from the Materials Project or the Crystallography Open Database and relaxing it with the learned potential PET-OMat"}, "values": {"sites": {"Sb": {"isomer_shift_mm_per_s": -2.7, "quadrupole_coupling_mm_per_s": 16.2, "Vzz_1e21_V_per_m2": -37.0, "asymmetry": 0, "Vzz_axis": "along c"}}}, "ground_state": {"method": "r²SCAN+rVV10", "program": "dft", "energy_above_hull_meV_per_atom": 85, "magnetic_order": "none"}, "notes_on_the_results": {"notes": ["By Löwdin's projections, Sb's valence shell holds 1.77 s and 3.22 p electrons, of which the p orbital along the axis of Vzz holds 1.34 electrons, and the two across it 0.94 each on average. These counts move charge from anions to cations, so they compare only between sites with like neighbours, and to about 0.03 electron. In our tests such counts followed large changes of a gradient, but not always those of about 10%. In a few test crystals an s electron was worth about −19 mm/s of shift, and a p electron +1."]}, "run_times": {"this_property": ["r²SCAN+rVV10 single point with electric field gradients (5 atoms, 4,563 k-points): 14 s on 16 vCPUs (AMD EPYC).", "r²SCAN+rVV10 single point with electric field gradients (5 atoms, 2,000 k-points): 15 s on 4 vCPUs (AMD EPYC).", "r²SCAN+rVV10 single point (5 atoms, 1,024 k-points): 15 s on 4 vCPUs (AMD EPYC).", "Together these used 5.7 vCPU-minutes."]}}